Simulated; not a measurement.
{"formula": "C34H38N4O2", "space_group": "P-1", "property": "refractive index and optical absorption", "method": {"name": "r²SCAN+rVV10 by independent particles, moved to HSE06's gap, without excitons, local fields, phonons or spin–orbit coupling", "program": "dft", "known_error": "In our tests on three crystals of molecules or rare-gas atoms the refractive index was 6 to 9% too high, partly because their relaxed cells are denser than the measured ones."}, "notes": ["Local fields, which are strong in a molecule or a molecular ion, would lower the index most along its bonds, and can halve the birefringence, though they hardly changed a carbonate's.", "The onsets rest on HSE06's gap, which is too narrow in such crystals, and leave out excitons, which lower a real edge and so take back much of that error, or reverse it. In our two tests, that gap lay 0.3 and 0.4 eV above the measured edge of absorption.", "Coordinates of k are in the reciprocal axes of the conventional cell."], "caution": "The crystal's structure or ground state is in some doubt; see the notes after the results.", "values": {"refractive_index_at_long_wavelengths": 2.11, "electronic_permittivity": 4.73, "refractive_index_at_589_nm": 1.17, "refractive_index_at_589_nm_by_polarisation": {"at 45° from a": 0.0, "another way at 45° from a": 1.51, "at 24° from b": 2.0}, "birefringence_at_long_wavelengths": 1.269, "birefringence_at_589_nm": 2.001, "abbe_number": null, "onset_of_direct_absorption_at_1_per_μm_eV": 1.78, "onset_above_band_gap_eV": 0.04, "onset_of_direct_absorption_at_10_per_μm_eV": 1.8, "direct_absorption_at_589_nm_per_μm": null, "efficiency_of_an_ideal_solar_cell_0.5_μm_thick_by_direct_absorption_percent": 19.3}, "structure": {"cell": {"a": 4.76, "b": 9.306, "c": 15.449, "alpha": 98.88, "beta": 92.38, "gamma": 98.53}, "sites": [["C", "2i", 0.0195, 0.3508, 0.4927], ["C", "2i", 0.0408, 0.5238, 0.2018], ["C", "2i", -0.0074, 0.8159, 0.2536], ["C", "2i", 0.1757, 0.263, 0.8211], ["C", "2i", 0.1401, 0.4112, 0.8464], ["C", "2i", 0.179, 0.6019, 0.5596], ["C", "2i", 0.1477, 0.8957, 0.5742], ["C", "2i", 0.2232, 0.9317, 0.871], ["C", "2i", 0.2066, 0.4527, 0.5549], ["C", "2i", 0.205, 0.6012, 0.2767], ["C", "2i", 0.1748, 0.7497, 0.3005], ["C", "2i", 0.4189, 0.051, 0.8359], ["C", "2i", 0.3165, 0.2776, 1.0254], ["C", "2i", 0.3684, 0.3737, 0.2987], ["C", "2i", 0.4073, 0.3989, 0.6085], ["C", "2i", 0.3978, 0.5288, 0.3255], ["C", "2i", 0.5082, 0.2764, 0.9488], ["H", "2i", -0.001, 0.0694, 0.1497], ["H", "2i", 0.0565, 0.4088, 0.1804], ["H", "2i", -0.0137, 0.9318, 0.2737], ["H", "2i", 0.1212, 0.871, 0.6406], ["H", "2i", 0.0946, 0.0043, 0.5701], ["H", "2i", 0.1393, 0.3369, 1.0154], ["H", "2i", 0.2783, 0.824, 0.8455], ["H", "2i", 0.2287, 0.1657, 0.0331], ["H", "2i", 0.407, 1.03, 0.7643], ["H", "2i", 0.2569, 0.4766, 0.9042], ["H", "2i", 0.2453, 0.9478, 0.9427], ["H", "2i", 0.3189, 0.6822, 0.6056], ["H", "2i", 0.2954, 0.8164, 0.3576], ["H", "2i", 0.3121, 0.7794, 0.0384], ["H", "2i", 0.3985, 0.2807, 0.5948], ["H", "2i", 0.369, 0.892, 0.5581], ["H", "2i", 0.3993, 0.6114, 0.0586], ["H", "2i", 0.4344, 0.3303, 0.0871], ["H", "2i", 0.3599, 0.9523, 0.144], ["O", "2i", 0.0441, 0.2058, 0.4875], ["N", "2i", 0.3658, 0.2, 0.8658], ["N", "2i", 0.3361, 0.2474, 0.2748]], "relaxed_in": "r²SCAN+rVV10", "starting_structure": "a measured one from the Crystallography Open Database"}, "ground_state": {"method": "r²SCAN+rVV10", "program": "dft", "energy_above_hull_meV_per_atom": 186, "magnetic_order": "none"}, "notes_on_the_results": {"notes": ["Every transition is moved up by 0.50 eV, which makes the least direct gap 1.78 eV, as in HSE06. The band gap in HSE06 is 1.74 eV, and without phonons nothing is absorbed between the two.", "The transition across r²SCAN+rVV10's least direct gap, at the zone-boundary point k = (0, 0, 0.5), is allowed: its Kane energy 2|p|²/m is 1.36 eV, as a mean over polarisations.", "Some polarisation reaches 1 per μm at 1.78 eV, and each has done so by 2.64 eV. But they don't all reach it at once until 3.29 eV.", "Up to 9 eV, the mean ε₂, smoothed by 0.1 eV, has 7 peaks, of which the lowest in energy and the most prominent are 18 at 1.9 eV, 0.75 at 2.8 eV, 1.8 at 4.3 eV and 2.3 at 6.5 eV.", "Light of 589 nm lies above the direct gap, so the index there is the real part of a complex one, which we haven't tested and which can change fast with the wavelength. The mean index doesn't rise from 656 nm to 486, where it is 3.12 and 1.25, so it has no Abbe number.", "The mean indices, the absorption, its onsets and the efficiency are from n and k averaged over the three principal polarisations, whose permittivities are the eigenvalues of the complex tensor. The electronic permittivity is the mean of those eigenvalues in the static limit, and so needn't be the mean index squared. At 589 nm the three polarisations have indices of 0.00, 1.51 and 2.00, and coefficients 4πk/λ of 81, 0.01 and 0.01 per μm. The onsets that are given for single polarisations are for linear ones, which needn't be these. Where the polarisations differ much, a real film or powder can be far from their mean, depending on its grains' size and orientation. For the first polarisation, ε₁ is negative, and a flat face would reflect nearly all of the light, so the coefficient says how fast light dies away inside the crystal, and not how much of a beam is absorbed. No mean absorption is given at that wavelength, since at least one polarisation both absorbs and has a negative ε₁, with a reflectance of over 90%, so its coefficient is no fair measure of its absorption. Strong transitions at lower photon energies push at least one polarisation's ε₁ near or below zero there. Local fields and those transitions' lifetimes would move and weaken that resonance, so the values at this wavelength are only rough.", "Sunlight (AM1.5G) offers 21.3 mA/cm² above the band gap of 1.74 eV, of which a film 500 nm thick on a mirror, with no reflection at its front, absorbs 14.6. With only the radiative loss of a perfect absorber with that gap, a film's efficiency would be 19.3%.", "At photon energies where a polarisation has a negative ε₁ and an ε₂ under 0.05, it reflects light and hardly absorbs it, so its k counts as zero in the absorption, the onsets and the efficiency. That holds for a uniform film, and for these smeared lines, which have no far tails. Lines with tails could absorb much of that light, and so could a film of very fine grains, unless all three ε₁ are negative. Counting that k would raise the efficiency from 19.3 to 25.8%. Part of the solar current comes from photon energies at which a polarisation has a negative ε₁, and a flat face would reflect over 90% of its light. Leaving those k out would lower the efficiency from 19.3 to 11.5%.", "The remaining notes are on the crystal's structure and ground state.", "The crystal's relaxation moved far from the starting structure.", "Its volume ends 7% smaller and its cell's c ends 8% shorter than in the measured structure from which it began. The calculation leaves out thermal and zero-point expansion.", "In our tests on crystals of molecules, so narrow a gap in r²SCAN+rVV10 was typically 25 to 40% narrower than HSE06's, which may itself be too narrow."]}, "run_times": {"this_property": ["HSE06 single point with band energies (78 atoms, 20 k-points, bands at 9 k-points): 66 s on 32 vCPUs (Intel Xeon).", "r²SCAN+rVV10 single point with independent-particle optics (78 atoms, 30 k-points, 276 bands, k·p interpolation between the k-points): 85 s on 16 vCPUs (Intel Xeon).", "r²SCAN+rVV10 single point with independent-particle optics (78 atoms, 30 k-points, 1 k-point for the optics, 91 empty bands): 69 s on 16 vCPUs (Intel Xeon).", "Together these used 76 vCPU-minutes."]}}